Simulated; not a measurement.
{"formula": "Bi2TeO6", "space_group": "Cmce", "property": "point defect", "of": {"defect": "O vacancy", "site": ["O", "8e", 0.25, 0.2483, 0.25]}, "method": {"name": "HSE06 supercell at one k-point, with the atoms relaxed from where r²SCAN left them after a search in PBEsol, and corrected for its size, with r²SCAN's changes of energy in a larger supercell of 180 atoms", "program": "VASP 6.6.1, with our DFT code for the band gap and the permittivities, and pydefect 0.10.1 for the correction", "known_error": "Seven anion vacancies' levels were 0.5 eV from measured ones on average; those tests had no larger supercell and no relaxation in the hybrid."}, "notes": ["In such a compound of Bi, HSE06's gap may be too wide as well as too narrow, and the levels' depths err with it.", "The remaining notes are on the crystal's structure and ground state.", "A real form can lie above another if it is made at high pressure or temperature. DFT can also misrank two forms, as r²SCAN puts rutile above anatase, and hcp Co above bcc."], "caution": "Some of these results are doubtful; see the notes after them.", "structure": {"cell": {"a": 5.387, "b": 16.665, "c": 5.386}, "sites": [["Bi", "8f", 0, 0.1729, 0.4869], ["Te", "4a", 0, 0, 0], ["O", "8e", 0.25, 0.2483, 0.25], ["O", "8e", 0.25, 0.4721, 0.25], ["O", "8f", 0, 0.1094, 0.0778]], "relaxed_in": "r²SCAN", "starting_structure": "a calculated one from the Materials Project"}, "values": {"host_band_gap_eV": 2.92, "stable_charges": null, "transition_levels": [{"charges": "+2/0", "above_valence_band_eV": null, "below_conduction_band_eV": null}]}, "ground_state": {"method": "r²SCAN", "program": "our DFT code", "energy_above_hull_meV_per_atom": 8, "magnetic_order": "none"}, "notes_on_the_results": {"notes": ["By its imaginary polar vibration the perfect crystal would distort at 0 K, and these numbers are for the undistorted form.", "Charges from +2 to 0 were calculated, in a supercell of 72 atoms whose images lie 10.3 Å apart. There, at one mean-value k-point, away from Γ, VASP relaxed 25 defect structures with PBEsol, and then, with r²SCAN, the best at each charge that the defect held. A relaxation stops, often at its first step in the second functional, once it is predicted to gain under 4 meV more in the first or 8 meV in the second, and that gain is counted. One that runs out of steps may have up to 50 meV left. The size correction (after Kumagai and Oba) uses a static permittivity taken as 20 to over 200 by axis. In our DFT code's perturbation theory with r²SCAN a polar vibration is imaginary, at 25i cm⁻¹, so the crystal has no static permittivity of its own, and that vibration is taken as real and very soft. Each of three sites of O had its own search through the charges. The numbers here are for the site O1, on which the defect costs least in r²SCAN, to within 0.1 eV, in mid-gap.", "VASP then relaxed the perfect cell and two of the defect's structures in HSE06, on the same lattice. The perfect cell's atoms moved by up to 0.03 Å, which gained 0.06 eV, and the defect's structures were given the same moves beforehand. The valence-band top is the perfect cell's highest level, moved by r²SCAN's step from its k-point to the true top. The gap of 2.92 eV is HSE06's by our DFT code on r²SCAN's structure, plus the 0.08 eV by which relaxing widened it at the cell's k-point. These values leave out spin–orbit coupling, which hardly changes the ground state's gap.", "With r²SCAN, VASP also relaxed the states that are stable or nearly so in a larger supercell, of 180 atoms whose images lie 13.9 Å apart, and corrected them likewise. That changed their energies by +0.15 eV at +2 and +0.06 eV at 0. HSE06 wasn't run in that cell, and its energies at those charges are given the same changes.", "As the Fermi level rises through the gap, the defect's charge seems to go from +2 to 0. (+2/0) isn't settled: at a charge of +1, the search for a trapped electron found only one that has at most a quarter of its orbital on any one atom, and whose depth this method can't give. Whatever that state's energy, the charges +2 and 0 cross 1.55 eV above the valence-band top and 1.36 eV below the conduction-band bottom. The charge of 0 may not be stable at all, since the state at a charge of +1 may lie lower.", "Counting from the valence-band top, the study from r²SCAN's energies, in HSE06's gap of 2.84 eV on r²SCAN's structure, has (+2/0) unsettled at 1.59 eV. Not all of that study's levels are settled.", "At a charge of +2, its 4 nearest Bi (at first 2.23 to 2.36 Å away) move about 0.25 Å outwards, and its 4 nearest O (at first 2.69 Å away) move about 0.2 Å inwards. At a charge of 0, one O atom nearby moves 2.7 Å, into the empty site (so that the vacancy is then on that atom's site), and then has 4 Bi at 2.23 to 2.39 Å and 4 O at 2.68 to 2.72 Å.", "The defect's own relaxation in HSE06 gained 0.03 eV at +2 and 0.03 eV at 0.", "No run was made at a negative charge, since the search stops where PBEsol shows no level of the defect's own for more electrons, so such a state isn't ruled out.", "The levels on the other sites are only for information, and are from r²SCAN's energies in the first supercell, counted from HSE06's valence-band top. On O3 it costs 0.42 eV more in mid-gap, and has (+2/0) at 1.07 eV. On O2 it costs 1.21 eV more in mid-gap, and has (+2/0) at 1.66 eV; (0/−2) at 2.03 eV. Another site is within 0.1 eV of the cheapest somewhere in the gap, and its acceptor level may differ from the reported site's by over 0.25 eV, so the real crystal may have both sites' levels.", "At a charge of 0 the vacancy has moved from the site that is named to a neighbouring one, which may be of another kind. Only the nearest neighbours are listed, so longer bonds may be left out. An element's sites are numbered in the order in which the structure lists them.", "The remaining notes are on the crystal's structure and ground state.", "The crystal lies 8 meV per atom above another structure of this formula, one from our own calculations in space group P2_1/c.", "Without spin–orbit coupling, a wide gap in r²SCAN of an oxide of Bi is typically within about 10% of the measured edge of absorption."]}, "run_times": {"this_property": ["Our DFT code, r²SCAN single point (18 atoms, 36 k-points): 10 s on 4 vCPUs (Intel Xeon Platinum 8488C).", "Our DFT code, HSE06 single point with band energies (18 atoms, 36 k-points, bands at 4 k-points): 83 s on 16 vCPUs (AMD EPYC).", "Our DFT code, r²SCAN single point with band energies (18 atoms, 100 k-points, bands at 4 k-points): 12 s on 4 vCPUs (Intel Xeon 6975P-C).", "Our DFT code, r²SCAN DFPT Γ-point phonons, permittivity and Born charges with their ground state (18 atoms, 75 k-points, further k-points of its own for the field's response): 50 s on 16 vCPUs (AMD EPYC).", "pydefect, finite-size charge corrections, 32 runs: 2 to 6 s each on 4 vCPUs, summing to 95 s.", "Its runs, timed or not, include those on the perfect crystal, and the semilocal search for the defect's structures."]}}